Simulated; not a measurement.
{"material": "amorphous SiO₂/largely crystalline HfO₂ with an oxide layer of 75% Mo and 25% In", "family": "dipole layers between amorphous silica and largely crystalline hafnia", "design": {"dopant": "Mo", "codopant": "In", "share": 25}, "added_cations_1e14_per_cm2": {"In": 1.81, "Mo": 5.44}, "method": "Learned potentials made this structure. NEP89 quenched the two films, and PET-MAD relaxed them, and then, with every mass set to 25 u, melted the middle of the stack at 5000 K, held it at 3200 K for 4.5 ps, cooled it to 1400 K in 9 ps and then to 100 K, and relaxed it. r²SCAN at 500 eV (PAW, Γ point, dipole correction) then relaxed it for up to 12 steps, towards 0.12 eV/Å. Atoms tagged 0 stayed where the potentials put them, and those tagged 2 moved as one body. The undoped stacks' and crystalline oxides' values were calculated beforehand in the DFT code, with the same PAW files. A threshold shift is the vacuum step of a blank, which is the same stack with a layer of HfO₂, less this stack's.", "check_against_measurements": "This method missed its check: for six elements, differences between mean shifts were 0.32 V off, where 0.25 was allowed and predicting no change gives 0.44. That supports a large change's direction, and not its size. The other quantities are unchecked. No measured shift was compared for In. No measured shift was compared for Mo.", "limits": "There is no silicon channel, gate metal or fixed charge, and the layer was put at the interface by hand. The potentials have no explicit long-range electrostatics. PET-MAD's energies favour large dipoles more than r²SCAN's do, so it probably exaggerates differences between layers. The slab's free faces can set its gap. The melt's height is fixed by an assumed volume for each oxide, which the added thickness mostly repeats.", "note": "This is one small glass. Its step scatters from glass to glass by 0.6 to 1.2 V, depending on the layer, so only the mean of many is a prediction. A state's shares are as the DFT code divides it among the atoms, and another division would give other shares.", "zero_of_the_shifts": "The blank only adds HfO₂ to HfO₂, which should shift nothing, yet its vacuum step lies 0.26 ± 0.05 V from that of the stack with no layer, for an unknown cause. So the zero of these shifts is unsure by about that much, and those from the blank were mostly more negative than the measured ones.", "threshold_shift_of_all_cells_V": {"mean": -0.289, "standard_error": 0.073, "cells": 125, "mean_from_the_stack_with_no_layer": -0.028}, "r2SCAN": {"vacuum_step_hafnia_less_silica_eV": -0.956, "slab_gap_eV": 2.514, "highest_filled_state_shares": {"Si": 0.0, "O": 0.95, "Hf": 0.05, "Mo": 0.0, "In": 0.0}, "lowest_empty_state_shares": {"Si": 0.01, "O": 0.37, "Hf": 0.01, "Mo": 0.58, "In": 0.02}, "threshold_shift_V": -0.828, "largest_force_left_eV_per_angstrom": 0.116, "dopants": {"In": {"effective_coordination_number": 4.21, "oxygen_bond_angstrom": 2.078, "share_of_its_oxygens_on_Si": 0.3, "share_of_its_oxygens_on_Hf": 0.3}, "Mo": {"effective_coordination_number": 3.91, "oxygen_bond_angstrom": 1.781, "share_of_its_oxygens_on_Si": 0.25, "share_of_its_oxygens_on_Hf": 0.25}}, "Si_O_Si_bridges": 44, "oxygens_on_one_Si": 8, "O_O_bonds": 0}, "structure_from_the_learned_potentials": {"cell_angstrom": [10.5, 10.5, 31.0], "elements": "Si Si Si O O Si O Si O O O O O Si O Si O Si O O O Si O O Si O O O O O Si Si Si O Si Si O Si O O O O Si O Si O O O O O Si Si O O O Si Si O O O Si O O Si O O O O O O O O O O Hf O Hf Hf Hf O O Hf O O O O O O Hf Hf O Hf Hf O O Hf Hf O O Hf Hf Hf O O O Hf O Hf O Hf Hf O O O O O Hf O O Hf O O O O O O O O O O Hf O O O O O Hf O O Hf O O O Hf Mo O O O O Mo O O O O Mo Mo O O In O O Mo O O O O O In O Mo O O O", "tags": "01111111100001010101110111110010001100111110011111000000000100001001011121112222112112211221212212122121211122121112112211112121121122212122222111111111111111111111111111111", "positions_angstrom": [[6.223, 4.49, 6.83], [5.657, 4.384, 9.778], [8.105, 2.786, 10.667], [3.269, 2.382, 12.44], [8.958, 8.866, 12.957], [2.568, 5.226, 10.243], [1.211, 4.706, 9.551], [0.06, 8.852, 12.733], [0.989, 8.256, 13.929], [4.187, 0.811, 6.179], [7.568, 8.087, 6.281], [6.368, 3.982, 8.358], [7.666, 4.291, 6.082], [2.442, 7.866, 14.544], [9.73, 7.758, 7.762], [4.491, 1.332, 12.298], [4.166, 2.169, 8.373], [5.826, 3.487, 13.826], [9.373, 4.705, 8.016], [8.566, 2.176, 12.128], [4.193, 10.343, 12.82], [3.969, 8.907, 12.087], [4.89, 8.663, 6.634], [2.814, 3.528, 19.885], [7.539, 8.949, 12.172], [3.987, 4.494, 9.764], [5.999, 5.859, 10.272], [7.214, 10.236, 11.186], [3.679, 10.112, 8.473], [10.27, 10.38, 7.49], [7.473, 0.128, 9.611], [9.988, 9.17, 8.503], [6.169, 7.696, 7.09], [6.127, 0.39, 8.655], [6.196, 7.429, 10.257], [3.27, 3.954, 12.845], [9.416, 6.224, 5.732], [9.2, 7.764, 6.227], [9.337, 3.736, 10.248], [2.492, 4.937, 11.842], [3.643, 7.907, 13.375], [0.381, 7.982, 11.393], [1.628, 8.215, 10.363], [8.571, 9.499, 9.18], [10.389, 3.931, 9.029], [4.982, 8.239, 10.998], [8.178, 1.576, 9.6], [6.584, 3.41, 10.759], [2.456, 6.851, 9.991], [5.151, 3.741, 15.291], [9.216, 4.729, 6.386], [3.746, 9.859, 6.853], [6.428, 7.874, 8.713], [5.076, 3.48, 6.224], [2.205, 9.547, 6.312], [0.645, 10.102, 6.156], [0.906, 2.618, 6.487], [0.977, 9.071, 9.124], [0.717, 1.18, 5.684], [4.865, 4.432, 12.871], [3.995, 2.358, 6.753], [5.842, 6.102, 6.792], [2.51, 2.918, 6.361], [4.596, 0.791, 9.136], [4.66, 1.101, 10.697], [0.59, 2.769, 8.107], [10.373, 3.712, 5.81], [2.643, 9.159, 11.191], [10.183, 8.895, 5.461], [7.508, 7.679, 11.162], [5.709, 1.98, 13.194], [2.741, 4.056, 14.372], [9.76, 4.636, 23.717], [4.534, 3.295, 21.71], [7.829, 4.731, 20.084], [0.941, 0.797, 21.894], [1.012, 0.501, 24.01], [6.26, 8.409, 25.106], [2.756, 3.163, 25.109], [6.26, 9.883, 23.717], [7.904, 3.271, 21.609], [9.723, 2.29, 21.409], [6.26, 1.911, 23.524], [1.051, 8.565, 21.641], [4.418, 8.503, 21.551], [4.508, 1.866, 25.482], [1.01, 1.871, 25.482], [6.277, 8.874, 19.873], [6.218, 2.146, 21.345], [9.76, 3.165, 25.109], [2.762, 9.886, 23.723], [9.811, 7.436, 21.373], [6.257, 3.161, 25.108], [6.176, 3.56, 19.775], [1.01, 7.119, 25.482], [9.763, 8.414, 25.111], [4.434, 10.008, 20.19], [2.76, 1.913, 23.523], [9.719, 3.832, 20.014], [4.51, 0.499, 24.008], [4.508, 5.748, 24.002], [8.006, 9.977, 20.274], [6.263, 7.159, 23.52], [4.484, 5.995, 21.891], [8.006, 1.866, 25.48], [0.944, 10.103, 20.258], [0.449, 7.512, 17.32], [2.765, 2.171, 21.433], [8.011, 7.116, 25.476], [1.009, 5.752, 24.006], [6.239, 7.427, 21.367], [1.006, 4.313, 25.535], [9.749, 0.928, 19.892], [0.918, 10.367, 18.095], [2.436, 6.394, 15.208], [4.509, 4.307, 25.53], [1.126, 4.714, 20.202], [2.83, 6.02, 19.905], [9.766, 1.915, 23.525], [2.761, 8.412, 25.109], [1.025, 5.995, 21.871], [8.446, 5.642, 18.256], [7.934, 0.764, 21.828], [4.581, 0.749, 21.845], [8.008, 4.309, 25.531], [8.116, 6.0, 21.675], [9.762, 9.886, 23.722], [8.01, 8.493, 21.69], [6.315, 9.344, 16.341], [6.259, 4.633, 23.717], [2.717, 7.364, 21.374], [6.037, 1.544, 16.783], [4.512, 7.114, 25.475], [2.759, 7.163, 23.522], [9.771, 7.165, 23.523], [2.632, 8.738, 19.612], [8.009, 5.748, 24.004], [7.38, 3.964, 13.986], [2.757, 4.635, 23.72], [8.01, 0.498, 24.009], [4.512, 9.556, 25.534], [8.009, 9.558, 25.534], [1.012, 9.561, 25.539], [4.48, 4.741, 20.265], [8.589, 5.328, 14.472], [9.546, 5.596, 13.125], [9.696, 5.327, 15.92], [2.958, 8.89, 15.692], [1.031, 3.277, 21.671], [6.113, 0.087, 17.591], [7.61, 6.743, 14.72], [6.138, 0.814, 19.7], [4.975, 6.403, 15.784], [8.012, 10.411, 18.143], [3.774, 5.042, 15.652], [10.166, 5.966, 17.732], [2.732, 0.719, 20.06], [6.13, 6.053, 19.92], [2.266, 8.836, 17.564], [6.353, 8.939, 13.242], [9.68, 10.334, 15.912], [10.32, 1.739, 12.656], [0.379, 10.449, 12.573], [3.416, 4.634, 17.238], [9.722, 8.919, 19.922], [0.863, 4.741, 18.021], [9.752, 2.179, 17.227], [5.842, 7.974, 14.876], [10.37, 6.382, 19.68], [9.744, 0.512, 17.46], [0.81, 2.52, 11.545], [0.071, 2.448, 14.171], [4.407, 10.099, 18.073]]}, "structure_after_r2SCAN": {"cell_angstrom": [10.5, 10.5, 31.0], "elements": "Si Si Si O O Si O Si O O O O O Si O Si O Si O O O Si O O Si O O O O O Si Si Si O Si Si O Si O O O O Si O Si O O O O O Si Si O O O Si Si O O O Si O O Si O O O O O O O O O O Hf O Hf Hf Hf O O Hf O O O O O O Hf Hf O Hf Hf O O Hf Hf O O Hf Hf Hf O O O Hf O Hf O Hf Hf O O O O O Hf O O Hf O O O O O O O O O O Hf O O O O O Hf O O Hf O O O Hf Mo O O O O Mo O O O O Mo Mo O O In O O Mo O O O O O In O Mo O O O", "tags": "01111111100001010101110111110010001100111110011111000000000100001001011121112222112112211221212212122121211122121112112211112121121122212122222111111111111111111111111111111", "positions_angstrom": [[6.223, 4.49, 6.83], [5.664, 4.383, 9.781], [8.106, 2.76, 10.654], [3.214, 2.37, 12.37], [8.912, 8.919, 12.933], [2.565, 5.224, 10.25], [1.217, 4.672, 9.568], [0.006, 8.864, 12.684], [0.912, 8.15, 13.825], [4.187, 0.811, 6.179], [7.568, 8.087, 6.281], [6.368, 3.982, 8.358], [7.666, 4.291, 6.082], [2.334, 7.792, 14.514], [9.73, 7.758, 7.762], [4.417, 1.294, 12.29], [4.166, 2.169, 8.373], [5.73, 3.414, 13.847], [9.373, 4.705, 8.016], [8.508, 2.109, 12.108], [4.087, 10.318, 12.816], [3.933, 8.872, 12.091], [4.89, 8.663, 6.634], [2.286, 3.331, 19.756], [7.49, 8.991, 12.161], [3.994, 4.512, 9.768], [6.028, 5.848, 10.285], [7.187, 10.263, 11.156], [3.679, 10.112, 8.473], [10.27, 10.38, 7.49], [7.475, 0.135, 9.591], [9.988, 9.17, 8.503], [6.169, 7.696, 7.09], [6.127, 0.39, 8.655], [6.183, 7.424, 10.255], [3.2, 3.922, 12.844], [9.416, 6.224, 5.732], [9.2, 7.764, 6.227], [9.362, 3.692, 10.256], [2.488, 4.964, 11.85], [3.626, 7.877, 13.409], [0.288, 8.002, 11.329], [1.584, 8.189, 10.356], [8.571, 9.499, 9.18], [10.389, 3.931, 9.029], [4.936, 8.196, 10.996], [8.186, 1.58, 9.557], [6.588, 3.392, 10.748], [2.413, 6.835, 9.969], [5.078, 3.68, 15.316], [9.216, 4.729, 6.386], [3.746, 9.859, 6.853], [6.428, 7.874, 8.713], [5.076, 3.48, 6.224], [2.205, 9.547, 6.312], [0.645, 10.102, 6.156], [0.906, 2.618, 6.487], [0.977, 9.071, 9.124], [0.717, 1.18, 5.684], [4.8, 4.383, 12.897], [3.995, 2.358, 6.753], [5.842, 6.102, 6.792], [2.51, 2.918, 6.361], [4.596, 0.791, 9.136], [4.64, 1.062, 10.698], [0.59, 2.769, 8.107], [10.373, 3.712, 5.81], [2.589, 9.096, 11.226], [10.183, 8.895, 5.461], [7.477, 7.71, 11.166], [5.615, 1.916, 13.215], [2.679, 3.981, 14.375], [9.236, 4.453, 23.594], [4.021, 3.127, 21.55], [7.315, 4.551, 19.914], [0.411, 0.621, 21.774], [0.488, 0.318, 23.887], [5.736, 8.226, 24.984], [2.232, 2.98, 24.986], [5.736, 9.7, 23.595], [7.384, 3.112, 21.469], [9.204, 2.115, 21.29], [5.736, 1.728, 23.401], [0.534, 8.385, 21.539], [3.901, 8.315, 21.453], [3.984, 1.683, 25.359], [0.486, 1.688, 25.359], [5.76, 8.683, 19.767], [5.704, 1.987, 21.224], [9.236, 2.982, 24.986], [2.238, 9.703, 23.601], [9.29, 7.265, 21.278], [5.733, 2.978, 24.986], [5.678, 3.364, 19.617], [0.486, 6.936, 25.36], [9.239, 8.231, 24.988], [3.917, 9.817, 20.108], [2.236, 1.73, 23.401], [9.215, 3.648, 19.888], [3.986, 0.316, 23.886], [3.984, 5.564, 23.88], [7.487, 9.79, 20.182], [5.739, 6.976, 23.397], [3.976, 5.803, 21.741], [7.482, 1.683, 25.358], [0.43, 9.915, 20.158], [0.028, 7.389, 17.219], [2.253, 1.994, 21.313], [7.487, 6.933, 25.353], [0.485, 5.569, 23.884], [5.719, 7.225, 21.242], [0.482, 4.13, 25.413], [9.236, 0.744, 19.778], [0.412, 10.205, 17.998], [2.371, 6.32, 15.176], [3.985, 4.124, 25.407], [0.617, 4.516, 20.088], [2.305, 5.837, 19.785], [9.242, 1.732, 23.403], [2.237, 8.228, 24.986], [0.501, 5.812, 21.753], [8.007, 5.477, 18.091], [7.418, 0.601, 21.712], [4.065, 0.579, 21.732], [7.484, 4.126, 25.409], [7.604, 5.821, 21.514], [9.238, 9.703, 23.6], [7.484, 8.317, 21.596], [5.856, 9.221, 16.266], [5.735, 4.45, 23.594], [2.2, 7.17, 21.262], [5.481, 1.387, 16.725], [3.988, 6.931, 25.353], [2.235, 6.98, 23.399], [9.247, 6.982, 23.4], [2.121, 8.552, 19.526], [7.485, 5.565, 23.882], [7.292, 3.856, 13.928], [2.233, 4.452, 23.598], [7.486, 0.314, 23.886], [3.988, 9.373, 25.411], [7.485, 9.375, 25.412], [0.488, 9.378, 25.416], [3.964, 4.556, 20.074], [8.442, 5.283, 14.279], [9.493, 5.455, 12.981], [9.397, 5.257, 15.793], [2.669, 8.851, 15.674], [0.516, 3.098, 21.557], [5.595, -0.066, 17.532], [7.43, 6.699, 14.364], [5.622, 0.627, 19.599], [4.91, 6.306, 15.723], [7.505, 10.249, 18.06], [3.702, 4.975, 15.685], [9.745, 5.846, 17.672], [2.218, 0.532, 19.961], [5.625, 5.87, 19.772], [1.807, 8.715, 17.472], [6.287, 9.01, 13.206], [9.168, 10.232, 15.829], [10.193, 1.71, 12.836], [0.373, 10.459, 12.581], [3.372, 4.617, 17.308], [9.198, 8.733, 19.821], [0.422, 4.589, 17.915], [9.204, 2.037, 17.184], [5.691, 7.894, 14.729], [9.889, 6.234, 19.571], [9.232, 0.37, 17.396], [0.726, 2.726, 11.986], [-0.293, 2.248, 14.435], [3.894, 9.922, 17.995]]}, "run_times": ["melt and quench of 2 cells with the learned potential PET-MAD, 64 runs (173 atoms): 3,303 to 6,552 s each on 4 vCPUs (AMD EPYC).", "r²SCAN relaxation, 128 runs (173 atoms): 122 to 1,024 s each on 16 vCPUs (AMD EPYC, Intel Xeon).", "HSE06 single point, 3 runs (173 atoms): 577 to 1,211 s each on 16 vCPUs (AMD EPYC, Intel Xeon)."]}